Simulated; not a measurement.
{"formula": "PbB4O7", "space_group": "Pmn2_1", "property": "relaxed structure and ground state", "method": {"name": "optB86b-vdW", "program": "VASP 6.6.1", "in_general": "The crystal is relaxed with density functional theory in VASP, a plane-wave PAW code, using optB86b-vdW, a nonlocal van der Waals functional, with spin. DFT starts from a learned potential's guess (PET-MAD or PET-OMat) where that lies near the starting structure, and from the starting structure too where the guess goes far. A few collinear magnetic orders are tried wherever a moment survives, and the relaxation keeps the starting symmetry unless such an order lowers it. All this is at 0 K, for perfectly ordered crystals, without zero-point energy, spin–orbit coupling or a Hubbard U. VASP gives the energies, forces and stresses, and our own optimiser moves the atoms and the cell, with the stress corrected for the finite cutoff.", "caveats": ["Spin–orbit coupling, which is left out, may narrow this gap. In our tests on 186 insulators with lead, pooled over methods from PBE and r²SCAN to hybrids and G₀W₀, it took 0.3 eV off the gap in the median, and up to 1.4."]}, "structure": {"cell": {"a": 10.874, "b": 4.47, "c": 4.263}, "sites": [["Pb", "2a", 0, 0.1989, 0], ["B", "4b", 0.1219, 0.6741, 0.5028], ["B", "4b", 0.2487, 0.8229, 0.9769], ["O", "2a", 0, 0.7676, 0.395], ["O", "4b", 0.1362, 0.7283, 0.8371], ["O", "4b", 0.1433, 0.3591, 0.4289], ["O", "4b", 0.2207, 0.8699, 0.3327]], "relaxed_in": "optB86b-vdW", "starting_structure": "a measured one from the Crystallography Open Database", "before_relaxation": {"space_group": "Pmn2_1", "cell": {"a": 10.86, "b": 4.463, "c": 4.251}, "sites": [["Pb", "2a", 0, 0.1984, 0], ["B", "4b", 0.1224, 0.675, 0.4932], ["B", "4b", 0.2479, 0.82, 0.9652], ["O", "2a", 0, 0.765, 0.3842], ["O", "4b", 0.1361, 0.73, 0.8252], ["O", "4b", 0.1448, 0.362, 0.4182], ["O", "4b", 0.2195, 0.872, 0.3182]]}}, "values": {"volume_Å3_per_atom": 8.63, "density_g_per_cm3": 5.81, "formation_energy_eV_per_atom": -2.391, "band_gap_eV": 4.26, "least_direct_gap_eV": 4.94, "magnetic_order": "none"}, "measured": ["Measured at 293 K: a = 10.860 Å, b = 4.463 Å and c = 4.251 Å (Corker and Glazer, Acta Crystallographica B, 1996; COD 2101476). The relaxed volume is 0.6% larger. In the measured cell, the relaxed fractional coordinates put every atom within 0.05 Å of its measured place."], "notes_on_the_results": {"notes": ["Relaxed PbB₄O₇: space group Pmn2_1, 24 atoms in the primitive cell, 8.63 Å³ per atom, 5.81 g/cm³", "Neighbours: Pb has 14 O at 2.51 to 3.15 Å [1 more O at 3.22 Å]. B1 and B2 have 4 O at 1.42 to 1.56 Å. O1 has 2 B at 1.46 Å (130° apart) and 1 Pb at 2.56 Å. O2 has 2 B at 1.42 and 1.45 Å (123° apart) and 2 Pb at 2.66 and 2.88 Å. O3 has 2 B at 1.44 and 1.46 Å (130° apart) and 2 Pb at 2.51 and 2.98 Å. O4 has 3 B (1 at 1.54 and 2 at 1.56 Å). The shortest Pb–B distance is 3.19 Å.", "Formation energy: −2.391 eV per atom, from fcc Pb (space group Fm-3m), α-rhombohedral B (space group R-3m) and O₂ molecules.", "Magnetism: no moments survive from a start with parallel spins.", "Band gap (optB86b-vdW): 4.26 eV, indirect, from the zone-boundary point k = (0, 0.5, 0) to Γ. The least direct gap is 4.94 eV, at Γ. Spin–orbit coupling, which is left out, may narrow this gap. In our tests on 186 insulators with lead, pooled over methods from PBE and r²SCAN to hybrids and G₀W₀, it took 0.3 eV off the gap in the median, and up to 1.4. Here k is in the reciprocal axes of the conventional cell."]}, "run_times": {"this_calculation": ["VASP, optB86b-vdW single point, 2 runs (24 atoms): 78 s (24 k-points, spin-polarised, light settings) and 89 s (100 k-points) on 32 vCPUs (AMD EPYC).", "The learned potential PET-OMat, finite-difference Hessian to precondition DFT's relaxation (24 atoms): 11 s on 4 vCPUs (Intel Xeon).", "VASP, optB86b-vdW relaxation (24 atoms, 24 k-points, 3 steps): 2.8 min on 32 vCPUs (AMD EPYC).", "VASP, optB86b-vdW single point with band energies (24 atoms, 60 k-points, bands at 95 k-points): 2.9 min on 32 vCPUs (AMD EPYC).", "Together these used 4.5 vCPU-hours."]}}